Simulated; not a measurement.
{"formula": "CuMg2InS4", "space_group": "I-42m", "property": "piezoelectric response", "method": {"name": "r²SCAN, from the Berry phases and stresses of strained cells, the Born charges and the vibrations at Γ, at 0 K", "program": "dft", "known_error": "In our tests of r²SCAN on three crystals like wurtzite, d₃₃ was 2 to 20% from the measured one, and a soft crystal's coefficients, or those whose electrons' and atoms' parts largely cancel, can be much further off."}, "notes": ["The coefficients are the independent ones of one domain, in Voigt's notation, with x along a and y in the plane of a and b. e is for a held strain, and d for a free crystal.", "The remaining notes are on the crystal's structure and ground state.", "r²SCAN puts Cu's and Ag's filled d levels too high, so such a compound's gap is typically 0.6 to 1.1 eV too narrow, and can close."], "structure": {"cell": {"a": 5.609, "c": 11.159}, "sites": [["Cu", "2a", 0, 0, 0], ["Mg", "4d", 0, 0.5, 0.25], ["In", "2b", 0, 0, 0.5], ["S", "8i", 0.2385, 0.2385, 0.1223]], "relaxed_in": "r²SCAN", "starting_structure": "a calculated one, made by putting other elements into a structure from the Materials Project or the Crystallography Open Database and relaxing it with the learned potential PET-OMat"}, "values": {"largest_longitudinal_e_C_per_m2": 0.31, "largest_longitudinal_d_pC_per_N": 4.6, "largest_shear_d_pC_per_N": 8.8, "size_of_hydrostatic_d_pC_per_N": 0.0, "largest_longitudinal_g_mV_m_per_N": 63.4, "largest_thickness_coupling_k2_percent": 1.2, "largest_shear_thickness_coupling_k2_percent": 3.2, "largest_clamped_film_e31f_C_per_m2": 0.31, "largest_harvesting_figure_GPa": 1.4, "e_C_per_m2": {"e14": 0.25, "e36": 0.31}, "d_pC_per_N": {"d14": 7.5, "d36": 8.8}, "elastic_constants_GPa": {"C11": 82.8, "C12": 58.0, "C13": 56.6, "C33": 83.9, "C44": 33.5, "C66": 35.0}}, "ground_state": {"method": "r²SCAN", "program": "dft", "energy_above_hull_meV_per_atom": 28, "magnetic_order": "none"}, "notes_on_the_results": {"notes": ["The longitudinal e is largest in size along (x, y, z) = (0.58, 0.58, 0.58), at +0.31 C/m². Of that, −0.56 comes from the electrons with the atoms held, and +0.87 from the atoms' shifts.", "A plate's most nearly longitudinal thickness vibration has a coupling k² of up to 1.2%, with the plate's normal along (x, y, z) = (0.57, 0.57, 0.58). Along it, the static permittivity with the cell held is 7.9, and the stiffness against stretching is 111 GPa. A shear thickness vibration's k² is up to 3.2%, with the normal along (x, y, z) = (0.70, 0.00, 0.71). Its motion is along (x, y, z) = (0.00, 1.00, 0.00), with an e of 0.28 C/m² in size and a stiffness at zero field of 34.2 GPa. The static permittivity along that normal is 7.9.", "In a film that its substrate holds in the plane, the transverse coefficient e₃₁,f, which is the charge on its faces for a stretch in the plane, is up to 0.31 C/m² in size, with the film's normal along c. With that normal, e₃₁,f is −0.31 C/m² for a stretch along (x, y, z) = (0.71, −0.71, 0.00), against +0.31 for one across that. Of the −0.31, +0.50 comes from the electrons with the atoms held, and −0.81 from the atoms' shifts, to which the vibration at 339 cm⁻¹ (71% Mg and 29% S, by kinetic energy) gives −0.54. The harvesting figure e₃₁,f²/ε is up to 1.4 GPa, with the normal along c, where the film's relative permittivity is 8.0.", "In size, the largest longitudinal d is 4.6 pC/N, along (x, y, z) = (0.58, 0.58, 0.58). The largest voltage coefficient g of a plate with electrodes on its faces, which is d over the free crystal's permittivity, both along its normal, is 63.4 mV m/N, along (x, y, z) = (0.58, 0.58, 0.57). The largest shear coefficient of any cut is 8.8 pC/N in size, with the field along c, and the shear in the plane normal to the field. The crystal isn't polar, so an equal pressure on all sides gives no polarisation."]}, "run_times": {"this_property": ["r²SCAN DFPT Γ-point phonons, permittivity and Born charges with their ground state (8 atoms, 5×5×5 k-mesh, 5×5×5 k-mesh for the density and further k-points of its own for the field's response): 29 s on 16 vCPUs (AMD EPYC).", "r²SCAN single point with Berry-phase polarisation, 5 runs (8 atoms, 6×6×6 k-mesh): 24 to 43 s each on 4 vCPUs (AMD EPYC), summing to 3.0 min.", "Together these used 20 vCPU-minutes."]}}